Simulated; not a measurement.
{"formula": "PdS2O7", "space_group": "P2_1/c", "property": "vacancy", "of": {"defect": "Pd vacancy", "charge": 0}, "method": {"name": "r²SCAN supercell, relaxed in a fixed cell", "program": "dft", "known_error": "In 25 pure metals the vacancy's energy was 0.3 eV from the measured one on average and up to 1.1 eV off, and five vacancies other than O's in compounds with a gap were 0.2 to 1.1 eV too low; no alloy or metallic compound was checked, and of magnetic compounds only two oxides, whose O vacancies were 0.3 and 0.9 eV too high."}, "notes": ["Only the neutral defect was calculated, though in a crystal with a gap a charged one may cost less.", "The remaining notes are on the crystal's structure and ground state.", "r²SCAN can choose the wrong magnetic order, or give one to a crystal that really has none."], "caution": "The crystal's structure or ground state is in some doubt; see the notes after the results.", "structure": {"cell": {"a": 5.075, "b": 12.904, "c": 9.429, "beta": 121.2}, "sites": [["Pd", "4e", 0.1268, 0.1505, 0.3309], ["S", "4e", 0.2795, 0.6885, 0.5836], ["S", "4e", 0.3704, 0.0226, 0.6953], ["O", "4e", 0.0061, 0.1818, 0.0747], ["O", "4e", 0.1948, 0.5167, 0.2664], ["O", "4e", 0.22, 0.1091, 0.5829], ["O", "4e", 0.2516, 0.7484, 0.7057], ["O", "4e", 0.3167, 0.5676, 0.6465], ["O", "4e", 0.4461, 0.2112, 0.922], ["O", "4e", 0.4808, 0.5566, 0.1303]], "relaxed_in": "r²SCAN", "starting_structure": "a calculated one from the Materials Project"}, "values": {"formation_energy_with_its_atom_put_in_its_element_eV": null, "element_as": null, "change_of_net_moment_muB": null}, "ground_state": {"method": "r²SCAN", "program": "dft", "energy_above_hull_meV_per_atom": 0, "magnetic_order": "antiferromagnetic"}, "notes_on_the_results": {"notes": ["Its energy isn't settled. It changes the moments of atoms over 5.0 Å away by up to 0.8 μB, so the supercell has left the crystal's magnetic state. In a supercell of 120 atoms that repeats every 9.6 Å, the calculation gave 2.74 eV for the vacancy, against fcc Pd (space group Fm-3m, ferromagnetic in r²SCAN, unlike the real metal; the moments lower that metal by about 10 meV per Pd atom). A lone vacancy's energy in this crystal may be very different, so nothing here counts as a value. A learned potential (PET-OMat) gave DFT its first guess. Four further starting structures for DFT had a new bond between two of the vacancy's anions. Those gave no clearly lower form.", "The remaining notes are on the crystal's structure and ground state.", "Without a U, the gap in r²SCAN of a compound with moments on an open d shell can be several times too narrow."]}, "run_times": {"this_property": ["The learned potential PET-OMat, relaxations of a supercell with a vacancy (119 atoms, 1 defect position): 4.4 min on 16 vCPUs (AMD EPYC).", "r²SCAN relaxation in a fixed cell, 7 runs (4 k-points, spin-polarised): from 1.8 min (120 atoms, 7 steps) to 3.6 min (119 atoms, 15 steps) on 16 vCPUs (AMD EPYC), summing to 21 min.", "r²SCAN single point, 5 runs (spin-polarised): from 17 s (40 atoms, 12 k-points) to 1.9 min (120 atoms, 12 k-points) on 16 vCPUs (AMD EPYC), summing to 5.5 min.", "Together these used 8.1 vCPU-hours.", "Its runs, timed or not, include those on the perfect crystal, but not any shared ones behind its element's energy."]}}